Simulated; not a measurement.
{"formula": "GaF3", "space_group": "R-3c", "property": "relaxed structure and ground state", "method": {"name": "PBEsol", "program": "dft", "in_general": "The crystal is relaxed with density functional theory in a plane-wave PAW code, using PBEsol, a GGA functional, with spin. DFT starts from a learned potential's guess (PET-MAD or PET-OMat) where that lies near the starting structure, and from the starting structure too where the guess goes far. A few collinear magnetic orders are tried wherever a moment survives, and the relaxation keeps the starting symmetry unless such an order lowers it. All this is at 0 K, for perfectly ordered crystals, without zero-point energy, spin–orbit coupling, a Hubbard U or long-range dispersion forces."}, "structure": {"cell": {"a": 4.987, "c": 13.119}, "sites": [["Ga", "6b", 0, 0, 0], ["F", "18e", 0.384, 0, 0.25]], "relaxed_in": "PBEsol", "starting_structure": "a measured one from the Crystallography Open Database", "before_relaxation": {"space_group": "R-3c", "cell": {"a": 5.012, "c": 12.99}, "sites": [["Ga", "6b", 0, 0, 0], ["F", "18e", 0.3924, 0, 0.25]]}}, "values": {"volume_Å3_per_atom": 11.77, "density_g_per_cm3": 4.47, "formation_energy_eV_per_atom": -2.628, "band_gap_eV": 5.02, "least_direct_gap_eV": 5.03, "magnetic_order": "none"}, "measured": ["Measured at an unlisted temperature: a = 5.012 Å and c = 12.990 Å (Zeitschrift für Kristallographie - New Crystal Structures 216, 18, 2001; COD 8100893). The relaxed volume is the same. In the measured cell, the relaxed fractional coordinates put every atom within 0.05 Å of its measured place."], "notes_on_the_results": {"notes": ["Relaxed GaF₃: space group R-3c, 8 atoms in the primitive cell, 11.77 Å³ per atom, 4.47 g/cm³", "Neighbours: Ga has 6 F at 1.90 Å [GaF₆ octahedron]. F has 2 Ga at 1.90 Å (145° apart). The shortest Ga–Ga distance is 3.62 Å.", "Formation energy: −2.628 eV per atom, from α-Ga (space group Cmce) and F₂ molecules.", "Magnetism: no moments survive from a start with parallel spins.", "Band gap (PBEsol): 5.02 eV, indirect, from a point near k = (0.11, 0.11, 0) to Γ. At their nearest, the two edges' k-points lie 0.28 Å⁻¹ apart. The least direct gap is 5.03 eV, at Γ. Here k is in the reciprocal axes of the conventional cell."]}, "run_times": {"this_calculation": ["PBEsol single point, 2 runs (8 atoms): 3 s (100 k-points, spin-polarised) and 4 s (432 k-points) on 4 vCPUs (AMD EPYC).", "PBEsol relaxation (8 atoms, 100 k-points, 6 steps): 9 s on 4 vCPUs (AMD EPYC).", "PBEsol single point with band energies, 2 runs (8 atoms, 100 k-points): 3 s (bands at 102 k-points) and 4 s (bands at 11 k-points) on 4 vCPUs.", "Together these used 92 vCPU-seconds."]}}